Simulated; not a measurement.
{"formula": "BaPr2ZnS5", "space_group": "I4/mcm", "property": "relaxed structure and formation energy", "method": {"name": "r²SCAN", "program": "our DFT code", "known_error": "On compounds of trivalent lanthanides with 4f in the core in our tests, it missed measured volumes by 1.5% and five formation enthalpies by 0.1 eV per atom on average. Its competing phases and elements may have used any of our builds. Put on one zero, their energies agreed within 0.13 meV per atom in nine of ten, but about one magnetic run in fifty ended in another state."}, "notes": ["A learned potential took the relaxation's first steps, and DFT finished it. No distortion of lower symmetry was looked for, except any that an order of spins or orbitals brings, so the crystal may be unstable against one.", "The hull is built from a list of measured and predicted phases of these elements, in the same method. Most of those were relaxed by a learned potential and then loosely by DFT, which in a few left the potential's cell as it was.", "A label such as S1 counts that element's sites, in the structure's order.", "Our list of phases has no other structure of this formula, so none was compared.", "Pr is calculated as trivalent, with its 4f electrons held in the core, so their moment and levels are left out. Its PAW file is pslibrary's, regenerated with an added f projector that was set by agreement with VASP.", "Holding 4f in the core leaves false steps in formation energy from one lanthanide to the next. The energy above the hull mostly cancels these steps. A frozen 4f shell overstates the lanthanides' contraction. In our r²SCAN tests against measured cells, insulators' volumes were typically 2% too large with Pr or Nd and 1 to 2% too small with Dy to Tm, against 0.5% too large with Y, La or Lu.", "The gap in r²SCAN is typically 20 to 30% too narrow, by our tests."], "structure": {"cell": {"a": 7.947, "c": 13.659}, "sites": [["Ba", "4a", 0, 0, 0.25], ["Pr", "8h", 0.1621, 0.6621, 0], ["Zn", "4b", 0, 0.5, 0.25], ["S", "4c", 0, 0, 0], ["S", "16l", 0.1488, 0.6488, 0.3646]], "relaxed_in": "r²SCAN", "before_relaxation": {"source": "a measured one from the Crystallography Open Database", "space_group": "I4/mcm", "cell": {"a": 7.872, "c": 13.633}, "sites": [["Ba", "4a", 0, 0, 0.25], ["Pr", "8h", 0.1621, 0.6621, 0], ["Zn", "4b", 0, 0.5, 0.25], ["S", "4c", 0, 0, 0], ["S", "16l", 0.1499, 0.6499, 0.3654]]}}, "values": {"formation_energy_eV_per_atom": -2.094, "energy_above_hull_meV_per_atom": 5, "band_gap_eV": 1.58, "gap_is_direct": true, "least_direct_gap_eV": 1.58, "density_g_per_cm3": 4.96, "volume_Å3_per_atom": 23.96, "magnetic_order_without_4f_moments": "none", "dimensions_of_bonding": 3, "is_polar": false, "nearest_neighbours_Å": {"Zn–S": 2.29, "Pr–S": 2.82, "Ba–S": 3.41}, "neighbours": {"Ba": "10 S at 3.41 Å", "Pr": "8 S (2 at 2.82, 2 at 2.98 and 4 at 3.09 Å) and 1 Pr at 3.64 Å", "Zn": "4 S at 2.29 Å [ZnS₄ tetrahedron, angles 94 to 118°]", "S1": "4 Pr at 2.98 Å and 2 Ba at 3.41 Å", "S2": "1 Zn at 2.29 Å, 3 Pr (1 at 2.82 and 2 at 3.09 Å) and 2 Ba at 3.41 Å"}, "shortest_distances_of_other_pairs_Å": {"Pr–Zn": 3.87, "Ba–Zn": 3.97}, "lowest_mixture_of_other_formulas": [{"formula": "BaPr2S4", "space_group": "Pnma", "share_of_atoms": 0.778, "formation_energy_eV_per_atom": -2.417, "structure_is_by_analogy": true}, {"formula": "ZnS", "space_group": "F-43m", "share_of_atoms": 0.222, "formation_energy_eV_per_atom": -0.982, "structure_is_from": "the Materials Project"}], "energy_above_that_mixture_meV_per_atom": 5}, "measured": ["Measured at an unlisted temperature: a = 7.872 Å and c = 13.633 Å (Wakeshima and Hinatsu, Journal of Solid State Chemistry 159, 163, 2001; COD 1526914). The relaxed volume is 2.1% larger. In the measured cell, the relaxed fractional coordinates put every atom within 0.02 Å of its measured place.", "Measured: volume 23.47 Å³/atom (diffraction)."], "notes_on_the_results": {"notes": ["Through its 10 S, Ba shares faces with 8 Pr, edges with 4 Ba and 4 Zn, and corners with 2 Ba and 8 Pr. Through its 8 S, Pr shares faces with 4 Ba and 5 Pr, edges with 2 Zn, and corners with 4 Ba, 2 Pr and 2 Zn. Through its 4 S, Zn shares edges with 4 Ba and 4 Pr, and corners with 4 Pr.", "The formation energy is relative to bcc Ba, double hcp Pr, hcp Zn and orthorhombic S₈.", "The relaxed crystal is itself among the listed phases, one from the Materials Project, and the Materials Project or the COD lists a sample in its space group.", "No moments survive from a start with parallel spins.", "The band gap is direct, at the zone-boundary point k = (0, 0, 1). Here k is in the reciprocal axes of the conventional cell."]}, "run_times": {"relaxation_and_ground_state": ["The learned potential PET-OMat, first guess at the structure, which DFT may not use (18 atoms): 9 s on 4 vCPUs (AMD EPYC).", "Our DFT code, r²SCAN single point, 2 runs (18 atoms): 17 s (3×3×3 k-mesh, spin-polarised) and 23 s (5×5×5 k-mesh) on 4 vCPUs (AMD EPYC).", "Our DFT code, r²SCAN relaxation (18 atoms, 3×3×3 k-mesh, 5 steps): 20 s on 4 vCPUs (AMD EPYC).", "Our DFT code, r²SCAN single point with band energies (18 atoms, 3×3×3 k-mesh, bands at 41 k-points): 9 s on 16 vCPUs (AMD EPYC).", "Our DFT code, r²SCAN single point with band energies, 2 runs (18 atoms, 3×3×3 k-mesh): 13 s (bands at 12 k-points) and 14 s (bands at 13 k-points) on 4 vCPUs (AMD EPYC).", "Together these used 8.8 vCPU-minutes."]}}